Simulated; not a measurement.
{"formula": "SrIr3Ga4", "space_group": "P4/mmm", "property": "plasma frequency and Fermi velocity", "method": {"name": "r²SCAN", "program": "The DFT code and BoltzTraP2 26.3.1", "known_error": "In our tests on 28 metals, its plasma frequencies missed the measured ones by 13% in the median and were mostly too high, most of all in the magnets Fe and FeSn, at 1.7 and 2.6 times the measured."}, "notes": ["BoltzTraP2 interpolated the bands from 864 irreducible k-points. The sums over the Fermi surface are at 300 K, without spin–orbit coupling. The plasma frequency is Drude's, unscreened. All electrons are taken to have one mean free path λ, which isn't calculated. Correlations that make electrons heavier are left out."], "structure": {"cell": {"a": 4.253, "c": 8.132}, "sites": [["Sr", "1a", 0, 0, 0], ["Ir", "1b", 0, 0, 0.5], ["Ir", "2h", 0.5, 0.5, 0.1523], ["Ga", "4i", 0, 0.5, 0.3256]], "relaxed_in": "r²SCAN", "starting_structure": "a calculated one from the Alexandria database"}, "values": {"plasma_frequency_eV": 4.39, "rms_fermi_velocity_1e5_m_per_s": 5.38, "resistivity_times_mean_free_path_1e-16_ohm_m2": 14.8, "lowest_plasma_frequency_eV": 4.2, "highest_plasma_frequency_eV": 4.49, "resistivity_times_mean_free_path_along_best_axis_1e-16_ohm_m2": 13.8, "resistivity_times_mean_free_path_along_worst_axis_1e-16_ohm_m2": 17.0}, "ground_state": {"method": "r²SCAN", "program": "dft", "energy_above_hull_meV_per_atom": 99, "magnetic_order": "none"}, "notes_on_the_results": {"notes": ["The plasma frequency is 4.49 eV in the ab plane and 4.20 along c, with a root mean square of 4.39. On their own k-mesh, these sums have 0.47 states per eV and atom at the Fermi level.", "The resistivity times λ is 13.8 × 10⁻¹⁶ Ω m² in the ab plane and 17.0 along c, with a harmonic mean of 14.8."]}, "run_times": {"this_property": ["r²SCAN single point with band energies, 2 runs (8 atoms, 294 k-points): 11 s (bands at 60 k-points) and 11 s (bands at 140 k-points) on 4 vCPUs (AMD EPYC).", "r²SCAN single point with band energies, 5 runs (8 atoms, 294 k-points): from 10 s (bands at 324 k-points) to 13 s (bands at 864 k-points) on 16 vCPUs (AMD EPYC), summing to 58 s.", "BoltzTraP2, band interpolation and Boltzmann transport, 4 runs (8 atoms, 8 bands): from 6 s (60 irreducible k-points) to 12 s (864 irreducible k-points) on 4 vCPUs (AMD EPYC), summing to 32 s.", "Together these used 19 vCPU-minutes."]}}